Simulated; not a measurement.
{"formula": "C19H20O4", "space_group": "P1", "property": "electric field gradients and quadrupole couplings", "method": {"name": "r²SCAN+rVV10", "program": "dft", "known_error": "In our tests on 74 crystals, 83 quadrupole couplings of various elements lay typically 10% from the measured ones, and within 25% four times in five, though small ones can be far off."}, "notes": ["The gradients are for atoms at rest. Vzz is the tensor's principal value of largest size. A coupling is the size of eQVzz/h, for the isotope's tabulated quadrupole moment Q (Stone, IAEA, INDC(NDS)-0833, 2021). A site's number counts its element's sites in the structure's order.", "Our tests had no ²H. Where water or a CH₃, NH₃ or NH₄ group turns, a measured coupling is an average, and can be far smaller.", "The remaining notes are on the crystal's structure and ground state.", "In a crystal of molecules, the gap in r²SCAN+rVV10 was typically 35 to 45% narrower than by G₀W₀ in our tests."], "caution": "Some of these results are doubtful; see the notes after them.", "structure": {"cell": {"a": 5.175, "b": 7.5, "c": 9.775, "alpha": 77.64, "beta": 83.5, "gamma": 87.7}, "sites": [["C", "1a", 0, 0, 0], ["C", "1a", -0.0138, 0.8994, 0.5497], ["C", "1a", -0.0084, 0.7274, 0.6373], ["C", "1a", 0.1326, 0.5612, 0.2819], ["C", "1a", 0.1482, 0.218, 0.4584], ["C", "1a", 0.1593, 0.7541, 0.1927], ["C", "1a", 0.1682, 0.0308, 0.5533], ["C", "1a", 0.1735, 0.4031, 0.2006], ["C", "1a", 0.1784, 0.6835, 0.7315], ["C", "1a", 0.1866, 0.2135, 0.2984], ["C", "1a", 0.3089, 0.5287, 0.397], ["C", "1a", 0.3171, 0.3643, 0.482], ["C", "1a", 0.3547, 0.9849, 0.6476], ["C", "1a", 0.359, 0.8132, 0.7364], ["C", "1a", 0.4302, 0.4185, 0.1101], ["C", "1a", 0.454, 0.1404, 0.258], ["C", "1a", 0.8115, 0.0619, 0.8924], ["C", "1a", 0.8447, 0.2583, 0.8135], ["C", "1a", 0.9755, 0.8043, 0.0801], ["H", "1a", 0.0363, 0.2779, 0.7537], ["H", "1a", 0.006, 0.7181, 0.002], ["H", "1a", 0.0216, 0.4102, 0.1304], ["H", "1a", 0.0443, 0.1223, 0.2769], ["H", "1a", 0.1239, 0.8459, 0.2659], ["H", "1a", 0.1837, 0.55, 0.801], ["H", "1a", 0.3594, 0.7769, 0.1449], ["H", "1a", 0.4195, 0.6424, 0.4111], ["H", "1a", 0.4356, 0.339, 0.5688], ["H", "1a", 0.5005, 0.0817, 0.6534], ["H", "1a", 0.5034, 0.7799, 0.8101], ["H", "1a", 0.6146, 0.0393, 0.947], ["H", "1a", 0.6976, 0.2968, 0.7402], ["H", "1a", 0.8231, 0.3517, 0.8856], ["H", "1a", 0.7725, 0.7842, 0.1254], ["H", "1a", 0.8355, 0.9672, 0.8204], ["H", "1a", 0.8366, 0.9323, 0.4786], ["H", "1a", 0.8477, 0.628, 0.633], ["H", "1a", 0.9302, 0.546, 0.3317], ["H", "1a", 0.9442, 0.264, 0.4753], ["O", "1a", 0.1634, 0.101, 0.0213], ["O", "1a", 0.5107, 0.5388, 0.0154], ["O", "1a", 0.5598, 0.9994, 0.3052], ["O", "1a", 0.5861, 0.2667, 0.152]], "relaxed_in": "r²SCAN+rVV10", "starting_structure": "a measured one from the Crystallography Open Database"}, "values": {"sites": {"C1": {"Vzz_1e21_V_per_m2": 5.67, "asymmetry": 0.19}, "C2": {"Vzz_1e21_V_per_m2": 2.75, "asymmetry": 0.1}, "C3": {"Vzz_1e21_V_per_m2": 3.03, "asymmetry": 0.17}, "C4": {"Vzz_1e21_V_per_m2": 1.18, "asymmetry": 0.2}, "C5": {"Vzz_1e21_V_per_m2": 0.99, "asymmetry": 0.36}, "C6": {"Vzz_1e21_V_per_m2": 0.78, "asymmetry": 0.91}, "C7": {"Vzz_1e21_V_per_m2": 2.51, "asymmetry": 0.61}, "C8": {"Vzz_1e21_V_per_m2": -1.02, "asymmetry": 0.81}, "C9": {"Vzz_1e21_V_per_m2": 2.93, "asymmetry": 0.14}, "C10": {"Vzz_1e21_V_per_m2": -1.18, "asymmetry": 0.54}, "C11": {"Vzz_1e21_V_per_m2": 2.85, "asymmetry": 0.6}, "C12": {"Vzz_1e21_V_per_m2": 2.37, "asymmetry": 0.79}, "C13": {"Vzz_1e21_V_per_m2": 2.65, "asymmetry": 0.2}, "C14": {"Vzz_1e21_V_per_m2": 3.23, "asymmetry": 0.05}, "C15": {"Vzz_1e21_V_per_m2": -4.27, "asymmetry": 0.67}, "C16": {"Vzz_1e21_V_per_m2": -4.25, "asymmetry": 0.69}, "C17": {"Vzz_1e21_V_per_m2": 0.51, "asymmetry": 0.3}, "C18": {"Vzz_1e21_V_per_m2": 0.69, "asymmetry": 0.73}, "C19": {"Vzz_1e21_V_per_m2": 0.42, "asymmetry": 0.39}, "H1": {"Vzz_1e21_V_per_m2": 2.83, "asymmetry": 0.02, "isotope": "2H", "quadrupole_coupling_size_MHz": 0.196, "highest_NQR_line_MHz": 0.148}, "H2": {"Vzz_1e21_V_per_m2": 2.7, "asymmetry": 0.05, "isotope": "2H", "quadrupole_coupling_size_MHz": 0.186, "highest_NQR_line_MHz": 0.142}, "H3": {"Vzz_1e21_V_per_m2": 2.68, "asymmetry": 0.02, "isotope": "2H", "quadrupole_coupling_size_MHz": 0.185, "highest_NQR_line_MHz": 0.14}, "H4": {"Vzz_1e21_V_per_m2": 2.68, "asymmetry": 0.02, "isotope": "2H", "quadrupole_coupling_size_MHz": 0.185, "highest_NQR_line_MHz": 0.14}, "H5": {"Vzz_1e21_V_per_m2": 2.77, "asymmetry": 0.04, "isotope": "2H", "quadrupole_coupling_size_MHz": 0.191, "highest_NQR_line_MHz": 0.146}, "H6": {"Vzz_1e21_V_per_m2": 2.88, "asymmetry": 0.05, "isotope": "2H", "quadrupole_coupling_size_MHz": 0.199, "highest_NQR_line_MHz": 0.152}, "H7": {"Vzz_1e21_V_per_m2": 2.79, "asymmetry": 0.05, "isotope": "2H", "quadrupole_coupling_size_MHz": 0.193, "highest_NQR_line_MHz": 0.147}, "H8": {"Vzz_1e21_V_per_m2": 2.81, "asymmetry": 0.06, "isotope": "2H", "quadrupole_coupling_size_MHz": 0.194, "highest_NQR_line_MHz": 0.149}, "H9": {"Vzz_1e21_V_per_m2": 2.95, "asymmetry": 0.07, "isotope": "2H", "quadrupole_coupling_size_MHz": 0.204, "highest_NQR_line_MHz": 0.156}, "H10": {"Vzz_1e21_V_per_m2": 2.94, "asymmetry": 0.08, "isotope": "2H", "quadrupole_coupling_size_MHz": 0.203, "highest_NQR_line_MHz": 0.156}, "H11": {"Vzz_1e21_V_per_m2": 2.88, "asymmetry": 0.05, "isotope": "2H", "quadrupole_coupling_size_MHz": 0.199, "highest_NQR_line_MHz": 0.152}, "H12": {"Vzz_1e21_V_per_m2": 2.64, "asymmetry": 0.04, "isotope": "2H", "quadrupole_coupling_size_MHz": 0.182, "highest_NQR_line_MHz": 0.139}, "H13": {"Vzz_1e21_V_per_m2": 2.87, "asymmetry": 0.03, "isotope": "2H", "quadrupole_coupling_size_MHz": 0.199, "highest_NQR_line_MHz": 0.15}, "H14": {"Vzz_1e21_V_per_m2": 2.79, "asymmetry": 0.03, "isotope": "2H", "quadrupole_coupling_size_MHz": 0.193, "highest_NQR_line_MHz": 0.146}, "H15": {"Vzz_1e21_V_per_m2": 2.74, "asymmetry": 0.06, "isotope": "2H", "quadrupole_coupling_size_MHz": 0.189, "highest_NQR_line_MHz": 0.145}, "H16": {"Vzz_1e21_V_per_m2": 2.68, "asymmetry": 0.04, "isotope": "2H", "quadrupole_coupling_size_MHz": 0.185, "highest_NQR_line_MHz": 0.141}, "H17": {"Vzz_1e21_V_per_m2": 2.78, "asymmetry": 0.07, "isotope": "2H", "quadrupole_coupling_size_MHz": 0.192, "highest_NQR_line_MHz": 0.148}, "H18": {"Vzz_1e21_V_per_m2": 2.9, "asymmetry": 0.06, "isotope": "2H", "quadrupole_coupling_size_MHz": 0.2, "highest_NQR_line_MHz": 0.153}, "H19": {"Vzz_1e21_V_per_m2": 2.58, "asymmetry": 0.01, "isotope": "2H", "quadrupole_coupling_size_MHz": 0.178, "highest_NQR_line_MHz": 0.134}, "H20": {"Vzz_1e21_V_per_m2": 2.59, "asymmetry": 0.02, "isotope": "2H", "quadrupole_coupling_size_MHz": 0.179, "highest_NQR_line_MHz": 0.135}, "O1": {"Vzz_1e21_V_per_m2": -17.8, "asymmetry": 0.29, "Vzz_axis": "at 90° to its shortest bond (to C)", "isotope": "17O", "quadrupole_coupling_size_MHz": 11.0, "highest_NQR_line_MHz": 3.26}, "O2": {"Vzz_1e21_V_per_m2": -15.2, "asymmetry": 0.18, "Vzz_axis": "at 89° to its shortest bond (to C)", "isotope": "17O", "quadrupole_coupling_size_MHz": 9.4, "highest_NQR_line_MHz": 2.8}, "O3": {"Vzz_1e21_V_per_m2": -15.1, "asymmetry": 0.15, "Vzz_axis": "at 90° to its shortest bond (to C)", "isotope": "17O", "quadrupole_coupling_size_MHz": 9.33, "highest_NQR_line_MHz": 2.79}, "O4": {"Vzz_1e21_V_per_m2": 11.9, "asymmetry": 0.18, "Vzz_axis": "at 34° to its shortest bond (to C)", "isotope": "17O", "quadrupole_coupling_size_MHz": 7.34, "highest_NQR_line_MHz": 2.19}}}, "ground_state": {"method": "r²SCAN+rVV10", "program": "dft", "energy_above_hull_meV_per_atom": 170, "magnetic_order": "none"}, "notes_on_the_results": {"notes": ["By Löwdin's projections, O1's p orbital along the axis of Vzz holds 1.86 electrons, and the two across it 1.45 each on average; O2's p orbital along the axis of Vzz holds 1.80 electrons, and the two across it 1.46 each on average; O3's p orbital along the axis of Vzz holds 1.80 electrons, and the two across it 1.46 each on average. These counts move charge from anions to cations, so they compare only between sites with like neighbours, and to about 0.03 electron. In our tests such counts followed large changes of a gradient, but not always those of about 10%.", "Where the asymmetry is near 1, Vzz's sign and axis say little.", "The remaining notes are on the crystal's structure and ground state.", "Its volume ends 8% smaller than in the measured structure from which it began. The calculation leaves out thermal and zero-point expansion."]}, "run_times": {"this_property": ["r²SCAN+rVV10 single point with electric field gradients (43 atoms, 105 k-points): 22 s on 16 vCPUs (AMD EPYC).", "r²SCAN+rVV10 single point (43 atoms, 105 k-points): 22 s on 16 vCPUs (AMD EPYC).", "Together these used 12 vCPU-minutes."]}}